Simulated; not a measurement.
{"about": "The threshold displacement energy is the least kinetic energy that one atom of a crystal has to be given for a defect to be left behind. It decides which ions and electrons damage the crystal in plasma etching, ion implantation and electron microscopy, and it depends strongly on the direction of the kick.", "case": "O, bonded to 2 Si, in SiO2 (α-quartz structure), kicked in one direction (random direction 4, along [0.45 0.55 −1 −0.62], 48° from pointing at a bonded neighbour)", "series": ["Displacing O, bonded to 2 Si, in SiO2 (α-quartz structure), as the kick's direction (indexed in hexagonal axes) changes", "Displacing an atom X, bonded to 2 A, in crystals AX2 of the α-quartz structure, with the kick's direction fixed (random direction 4, along [0.45 0.55 −1 −0.62], 48° from pointing at a bonded neighbour), as the crystal changes"], "method": "Born–Oppenheimer molecular dynamics in r²SCAN, in VASP (plane waves to 400 eV, the PAW files Si_GW, O_GW_new, the Γ point alone, no spin, and Gaussian smearing of 0.1 eV), in a cell of 180 atoms at the lattice constants of r²SCAN. One atom of the relaxed crystal is given the kick, and our own velocity Verlet integrator moves the atoms on VASP's forces. Friction on the half of the atoms that lie farthest from the kick stands in for the rest of the crystal. A trajectory ends once every atom is back on a site of its own element, though not necessarily its first one, or once the damage has stopped changing. What is left is then relaxed, and counts as damage if an atom is still out of place and the cell lies over 0.5 eV above the perfect one. The kick is raised in strides of 20%, or more while no atom gets far, and the first stride that leaves damage is halved. Where an atom first went over 1.8 bonds and came back, at under two thirds of the threshold, the kicks 9.5% on either side are tried too.", "limits": "The nuclei are classical and start at rest, with no thermal or zero-point motion, which would blur the threshold. The electrons stay in their lowest state without spin, so excited states and doping play no part. The cell as a whole is neutral, though a vacancy and an interstitial in it can take opposite charges. Damage counts as lasting if it's still there at the end, however small the barrier to its healing, so much of it may not survive at room temperature. A stronger kick doesn't always leave more damage, and a narrow window of damage can be missed between the kicks that were tried, or below them.", "tests_of_the_method": "The cell's size, the friction and the rules for ending a trajectory were tested without DFT, on 180 thresholds in eight classical models of Si, diamond, SiC, GaN, CdTe, quartz and MgO, against longer runs in cells of about 4,000 atoms with no friction, and with the damage relaxed in both. Of the thresholds for any damage, 60% were the same and 86% within 20%, but 8% differed by over a factor of 1.5, and those for a vacancy and an interstitial did about as well. In the same models a search in steps of 9.5% found a lower window of damage in a tenth of the cases, a median 30% lower. The PAW files' errors at short range are from two free atoms' energy in r²SCAN, in VASP at 400 eV, less that with all electrons, in PySCF. Of 24 relaxed vacancy–interstitial pairs that were drawn at random (in Al2O3, AlN, GaAs, Ge, MgO, Si3N4, SiC, SiGe, SiO2), and run for 0.5 ps at about 250 K, 24 lasted. ", "lab_check": "In oxides this method missed its check against measurements. It sets r²SCAN's least threshold for a vacancy and an interstitial, over 10 to 16 directions, against one study's least threshold for each atom, as measured by irradiation with electrons: Al in Al2O3, 16.4 against 18 eV (−9%, Radiation Effects 74, 181 (1983)); O in Al2O3, 21.6 against 76 eV (−72%, Radiation Effects 74, 181 (1983)); O in MgO, 19.7 against 49 eV (−60%, J. Chem. Phys. 90, 807 (1989)). Other measurements for O in Al2O3 run from 40 to 90 eV. The median error is 60%, against a pass mark of 25%. Of the 3 pairs whose measured values differ by a factor of 1.5 or more, 3 are in the right order, against a mark of 80%, and the error in their log ratios is 81% of those ratios' size, against a mark of 50%. That is 3 of the 6 atoms that were planned, and the rest were left out for their cost and their little use in chips. Our damage may be among any element and has to last only a picosecond or less, whereas a measurement is put down to one element, and sees only defects that last far longer. The cause of the miss isn't known. These lowest pairs were each run for 0.5 ps at about 280 K and at 890 K. That of O in Al2O3 healed in one of its two runs, but the next lowest, at 23.7 eV, lasted, as did the other two.", "crystal_in_r²SCAN": {"name": "SiO2 (α-quartz structure)", "axes_in_which_directions_are_indexed_Å": {"a": [4.908, 0.0, 0.0], "b": [-2.454, 4.25, 0.0], "c": [0.0, 0.0, 5.402]}, "volume_per_atom_Å³": 12.52, "masses_Da": {"Si": 28.08, "O": 16.0}, "shortest_distance_between_the_supercell's_images_Å": 14.1, "the_struck_atom's_bonds_Å": {"Si": [1.62, 1.62]}, "the_struck_atom's_Bader_charge": -1.61, "mean_Bader_charges": {"Si": 3.23, "O": -1.62}}, "direction": {"name": "random direction 4, along [0.45 0.55 −1 −0.62], 48° from pointing at a bonded neighbour", "unit_vector": [0.409, 0.813, -0.415], "atoms_near_its_line": [{"element": "Si", "ahead_Å": 1.07, "aside_Å": 1.21}, {"element": "O", "ahead_Å": 2.42, "aside_Å": 1.02}, {"element": "Si", "ahead_Å": 4.03, "aside_Å": 0.92}, {"element": "O", "ahead_Å": 4.54, "aside_Å": 0.64}]}, "threshold_displacement_energy_in_r²SCAN": {"for_any_lasting_damage": {"eV": 21.6, "between_eV": [20.6, 22.6]}, "for_a_vacancy_and_an_interstitial": {"eV": 21.6, "between_eV": [20.6, 22.6]}, "about": "Each is the middle of the two kicks that it lies between. The second needs an empty site: one that is left over when as many sites as possible are each given an atom of their own, within 0.8 of their shortest bond, or 0.65 for an atom of another element that has a nearer site. In this open network, an atom with up to four neighbours also fills its first site while it keeps half of them, and has no bond to its own element. And a left-over site with up to four neighbours counts as empty only if the changes in all the atoms' coordination numbers, taken without sign and with 2 more for each bond between anions, add up to more than its own number of neighbours. Otherwise the network is taken to have only switched bonds. The second is usually sought up to three times the first, or 153 eV. The first also counts switched bonds and swapped atoms, if they cost over 0.5 eV. Either counts damage among any of the crystal's elements, and not only the struck one."}, "kicks_tried_in_r²SCAN": [{"kick_eV": 11.9, "outcome": "no damage: the crystal healed", "farthest_move_of_the_struck_atom_Å": 1.86, "most_kinetic_energy_of_another_atom_eV": 1.3, "fs": 159, "steps": 66, "drift_in_energy_as_percent_of_the_kick": 3.1}, {"kick_eV": 14.3, "outcome": "no damage: the crystal healed", "farthest_move_of_the_struck_atom_Å": 2.08, "most_kinetic_energy_of_another_atom_eV": 1.5, "fs": 136, "steps": 59, "drift_in_energy_as_percent_of_the_kick": 2.1}, {"kick_eV": 17.2, "outcome": "no damage: the crystal healed", "farthest_move_of_the_struck_atom_Å": 2.43, "most_kinetic_energy_of_another_atom_eV": 1.9, "fs": 140, "steps": 67, "drift_in_energy_as_percent_of_the_kick": 2.5}, {"kick_eV": 20.6, "outcome": "no damage: the crystal healed", "farthest_move_of_the_struck_atom_Å": 3.53, "most_kinetic_energy_of_another_atom_eV": 2.3, "fs": 267, "steps": 109, "drift_in_energy_as_percent_of_the_kick": 2.4}, {"kick_eV": 22.6, "outcome": "damage (empty sites: 1 O; atoms between sites or sharing one: 2 O)", "farthest_move_of_the_struck_atom_Å": 5.1, "most_kinetic_energy_of_another_atom_eV": 2.4, "stored_energy_eV": 7.48, "fs": 360, "steps": 130, "drift_in_energy_as_percent_of_the_kick": 2.0}, {"kick_eV": 24.8, "outcome": "damage (empty sites: 1 O; atoms between sites or sharing one: 2 O)", "farthest_move_of_the_struck_atom_Å": 5.01, "most_kinetic_energy_of_another_atom_eV": 3.7, "stored_energy_eV": 7.47, "fs": 285, "steps": 126, "drift_in_energy_as_percent_of_the_kick": 2.2}], "course_of_the_weakest_damaging_kick_in_r²SCAN": {"kick_eV": 22.6, "columns": ["fs", "the struck atom's distance from its site, Å", "its kinetic energy, eV", "the cell's potential energy, eV"], "rows": [[2.73, 0.44, 20.17, 2.39], [4.1, 0.65, 17.95, 4.37], [5.53, 0.85, 16.39, 5.36], [8.62, 1.25, 14.15, 6.62], [12.84, 1.73, 10.1, 9.96], [18.86, 2.27, 6.66, 11.5], [27.67, 2.9, 4.19, 14.4], [42.5, 3.7, 1.96, 15.87], [63.74, 4.28, 0.76, 16.37], [94.48, 4.98, 0.76, 15.09], [140.4, 5.04, 0.45, 14.46], [210.45, 4.8, 0.01, 13.21], [311.69, 4.6, 0.12, 11.07]], "highest_potential_energy": {"eV": 16.37, "as_percent_of_the_kick": 72, "fs": 63.7, "the_struck_atom's_distance_from_its_site_Å": 4.28}, "most_kinetic_energy_of_another_atom": {"element": "O", "eV": 2.44, "fs": 21.2}, "closest_approaches_Å": {"O–O": 1.42, "O–Si": 1.33, "Si–Si": 2.18}, "error_of_the_PAW_files_for_two_free_atoms_that_close_as_percent_of_the_kick": {"O–O": 0.2, "O–Si": 0.4}}, "what_it_leaves_in_r²SCAN": {"kick_eV": 22.6, "the_struck_atom_ends": "on another site of its own element, 4.7 Å from its start", "empty_sites": [{"element": "O", "from_the_struck_atom's_site_Å": 0.0}], "atoms_out_of_place": 2, "those_atoms": [{"atom": "another O (number 70)", "moved_Å": 2.79, "nearest_site": "O", "from_that_site_Å": 0.7, "from_the_nearest_empty_site_or_its_periodic_image_Å": 7.4, "shares_that_site_with_number": 67, "neighbours_Å": [["O", 1.46], ["Si", 1.65]]}, {"atom": "another O (number 67)", "moved_Å": 0.79, "nearest_site": "O", "from_that_site_Å": 0.79, "from_the_nearest_empty_site_or_its_periodic_image_Å": 8.15, "shares_that_site_with_number": 70, "neighbours_Å": [["O", 1.46], ["Si", 1.65]]}], "atoms_that_took_a_like_atom's_site": 1, "stored_energy_eV": 7.48, "stored_as_percent_of_the_kick": 33}, "energies_by_method": {"about": "Single points in VASP, without spin, on the r²SCAN structures from the kick of 22.6 eV, each less the perfect cell's energy in the same method. They show how far the methods agree on the energies behind the threshold, and aren't thresholds themselves.", "potential_energy_of_its_highest_frame": {"r²SCAN": {"eV": 16.37}, "PBEsol": {"eV": 15.34, "percent_over_r²SCAN": -6.3}, "RPBE": {"eV": 15.62, "percent_over_r²SCAN": -4.6}, "HSE06": {"eV": 16.67, "percent_over_r²SCAN": 1.8}, "with_other_settings": {"r²SCAN on four k-points": {"eV": 16.38, "percent_over_r²SCAN": 0.0}}, "the_methods_agree_on_its_sign": true}, "energy_stored_in_the_relaxed_damage": {"r²SCAN": {"eV": 7.48}, "PBEsol": {"eV": 7.32, "percent_over_r²SCAN": -2.2}, "RPBE": {"eV": 7.34, "percent_over_r²SCAN": -1.8}, "HSE06": {"eV": 7.85, "percent_over_r²SCAN": 5.0}, "with_other_settings": {"r²SCAN on four k-points": {"eV": 7.48, "percent_over_r²SCAN": 0.0}}, "the_methods_agree_on_its_sign": true}, "spin": "In r²SCAN, a start from parallel moments on the atoms around the damage finds no lower state with spin."}, "projectiles_from_r²SCAN's_threshold_for_any_damage": {"about": "The least energy with which each could hand a free atom of this element 21.6 eV, in one head-on collision. These aren't a real ion's thresholds: it loses energy on its way in and pushes on several atoms at once, but in a compound can hand on more by way of another element's atom.", "ions_eV": {"H": 96.8, "He": 33.7, "B": 22.4, "F": 21.8, "Ar": 26.4, "As": 37.2, "Xe": 55.8}, "electron_keV": 139.0}, "further_tests": ["In one r²SCAN trajectory at about 250 K, the relaxed damage from the kick of 22.6 eV was still there after 0.5 ps."], "structures": {"about": "Lengths are in Å, positions are Cartesian, and atoms are counted from 0.", "primitive_cell": {"symbols": ["Si", "Si", "Si", "O", "O", "O", "O", "O", "O"], "cell": [[4.9076, 0.0, 0.0], [-2.4538, 4.2501, 0.0], [0.0, 0.0, 5.4025]], "positions": [[2.2936, 0.0, 3.6016], [3.7608, 1.9863, 1.8008], [1.307, 2.2638, 0.0], [-1.0976, 3.095, 2.9776], [0.3223, 1.752, 1.1768], [0.7753, 3.6532, 4.7784], [3.2291, 0.5969, 2.4248], [1.3562, 1.1551, 4.2256], [2.7761, 2.4981, 0.624]]}, "struck_atom_of_the_primitive_cell": 3, "supercell_in_primitive_vectors": [[-1, -3, 1], [3, 1, -1], [0, 2, 2]], "struck_atom_of_the_supercell": {"number": 3, "starts_at": [3.805, -5.407, 8.384]}, "supercell_after_the_kick_of_22.6_eV": {"symbols": ["Si", "Si", "Si", "O", "O", "O", "O", "O", "O", "Si", "Si", "Si", "O", "O", "O", "O", "O", "O", "Si", "Si", "Si", "O", "O", "O", "O", "O", "O", "Si", "Si", "Si", "O", "O", "O", "O", "O", "O", "Si", "Si", "Si", "O", "O", "O", "O", "O", "O", "Si", "Si", "Si", "O", "O", "O", "O", "O", "O", "Si", "Si", "Si", "O", "O", "O", "O", "O", "O", "Si", "Si", "Si", "O", "O", "O", "O", "O", "O", "Si", "Si", "Si", "O", "O", "O", "O", "O", "O", "Si", "Si", "Si", "O", "O", "O", "O", "O", "O", "Si", "Si", "Si", "O", "O", "O", "O", "O", "O", "Si", "Si", "Si", "O", "O", "O", "O", "O", "O", "Si", "Si", "Si", "O", "O", "O", "O", "O", "O", "Si", "Si", "Si", "O", "O", "O", "O", "O", "O", "Si", "Si", "Si", "O", "O", "O", "O", "O", "O", "Si", "Si", "Si", "O", "O", "O", "O", "O", "O", "Si", "Si", "Si", "O", "O", "O", "O", "O", "O", "Si", "Si", "Si", "O", "O", "O", "O", "O", "O", "Si", "Si", "Si", "O", "O", "O", "O", "O", "O", "Si", "Si", "Si", "O", "O", "O", "O", "O", "O"], "cell": [[2.4538, -12.7503, 5.4025], [12.269, 4.2501, -5.4025], [-4.9076, 8.5002, 10.8049]], "positions": [[7.27, -8.55, 9.0], [8.69, -6.52, 7.22], [6.23, -6.23, 5.4], [3.88, -3.08, 4.31], [5.21, -6.64, 6.6], [5.7, -4.93, 9.94], [8.2, -7.94, 7.82], [6.27, -7.42, 9.56], [7.71, -6.05, 6.02], [4.67, -4.41, 8.77], [6.18, -2.21, 7.17], [3.73, -1.93, 5.43], [1.24, -1.15, 8.31], [2.74, -2.49, 6.59], [3.25, -0.78, 10.0], [5.59, -3.62, 7.68], [3.69, -3.34, 9.53], [5.17, -1.57, 6.07], [4.76, -4.3, 14.37], [6.2, -2.32, 12.51], [3.73, -2.17, 10.67], [1.39, -1.19, 13.75], [2.76, -2.57, 11.9], [3.22, -0.65, 15.58], [5.69, -3.68, 13.2], [3.83, -3.15, 15.0], [5.22, -1.95, 11.26], [2.2, 0.07, 3.62], [3.78, 1.92, 1.81], [1.36, 2.26, 0.01], [-0.96, 3.26, 2.82], [0.34, 1.7, 1.14], [0.71, 3.75, 4.85], [3.16, 0.55, 2.41], [1.38, 1.33, 4.18], [2.8, 2.53, 0.68], [2.26, -0.07, 8.94], [3.72, 1.98, 7.21], [1.3, 2.36, 5.42], [-1.07, 3.12, 8.27], [0.34, 1.72, 6.56], [0.83, 3.61, 10.06], [3.15, 0.57, 7.75], [1.37, 1.07, 9.67], [2.76, 2.6, 6.06], [2.28, -0.02, 14.41], [3.75, 2.02, 12.62], [1.33, 2.25, 10.77], [-1.08, 3.15, 13.81], [0.33, 1.83, 11.97], [0.88, 3.66, 15.53], [3.21, 0.63, 13.26], [1.32, 1.1, 15.07], [2.79, 2.49, 11.4], [-0.01, 4.21, 8.82], [1.36, 6.21, 7.1], [-1.2, 6.53, 5.43], [-3.57, 7.33, 8.46], [-2.14, 6.07, 6.65], [-1.6, 7.89, 10.15], [0.98, 4.73, 7.65], [-0.82, 5.53, 9.27], [0.33, 6.69, 5.95], [-0.12, 4.29, 14.42], [1.35, 6.28, 12.59], [-0.94, 6.47, 10.56], [-3.84, 7.51, 13.93], [-1.92, 5.47, 11.44], [-1.8, 7.92, 15.59], [0.77, 4.91, 13.21], [-2.15, 6.31, 12.61], [0.44, 6.77, 11.34], [9.67, -4.24, 3.58], [11.14, -2.27, 1.79], [8.71, -2.02, -0.01], [6.26, -1.11, 2.97], [7.75, -2.47, 1.22], [8.14, -0.56, 4.81], [10.6, -3.68, 2.38], [8.78, -3.06, 4.22], [10.2, -1.78, 0.57], [9.65, -4.25, 9.02], [11.1, -2.26, 7.27], [8.67, -1.96, 5.41], [6.32, -1.18, 8.4], [7.62, -2.51, 6.51], [8.12, -0.57, 10.26], [10.62, -3.69, 7.85], [8.75, -3.04, 9.58], [10.1, -1.72, 6.11], [7.2, 0.03, 3.63], [8.63, 2.04, 1.84], [6.2, 2.2, -0.02], [3.92, 2.99, 3.01], [5.22, 1.64, 1.14], [5.73, 3.69, 4.83], [8.13, 0.64, 2.46], [6.27, 1.18, 4.27], [7.65, 2.5, 0.63], [7.2, 0.0, 9.06], [8.67, 2.05, 7.28], [6.21, 2.29, 5.45], [3.79, 3.02, 8.45], [5.2, 1.75, 6.59], [5.76, 3.65, 10.11], [8.16, 0.66, 7.93], [6.2, 1.11, 9.68], [7.66, 2.54, 6.12], [7.14, -0.01, 14.35], [8.71, 2.04, 12.58], [6.22, 2.27, 10.81], [3.76, 3.14, 13.78], [5.24, 1.83, 12.02], [5.71, 3.62, 15.52], [8.13, 0.73, 13.31], [6.15, 1.07, 15.05], [7.71, 2.48, 11.38], [4.74, 4.21, 8.98], [6.18, 6.2, 7.15], [3.81, 6.51, 5.27], [1.37, 7.29, 8.31], [2.84, 6.08, 6.49], [3.25, 7.84, 10.13], [5.59, 4.81, 7.73], [3.81, 5.34, 9.65], [5.28, 6.74, 5.91], [14.55, -4.11, 3.65], [16.12, -1.93, 1.96], [13.63, -1.9, 0.1], [11.14, -1.17, 2.99], [12.65, -2.49, 1.24], [13.03, -0.57, 4.78], [15.55, -3.24, 2.71], [13.45, -3.11, 4.29], [15.05, -1.51, 0.78], [12.07, 0.0, 3.61], [13.51, 1.96, 1.75], [11.04, 2.22, -0.01], [8.63, 3.16, 3.01], [10.12, 1.84, 1.27], [10.6, 3.66, 4.74], [12.99, 0.58, 2.41], [11.12, 1.13, 4.25], [12.56, 2.41, 0.52], [12.15, -0.02, 9.0], [13.58, 1.95, 7.16], [11.1, 2.27, 5.4], [8.74, 3.18, 8.44], [10.12, 1.81, 6.61], [10.67, 3.66, 10.2], [13.04, 0.55, 7.77], [11.26, 1.17, 9.63], [12.58, 2.5, 6.01], [9.64, 4.28, 3.59], [11.12, 6.21, 1.73], [8.66, 6.48, -0.03], [6.24, 7.35, 2.99], [7.73, 6.06, 1.22], [8.07, 7.91, 4.84], [10.56, 4.85, 2.39], [8.74, 5.46, 4.23], [10.18, 6.68, 0.5], [9.73, 4.31, 9.06], [11.13, 6.29, 7.22], [8.66, 6.53, 5.44], [6.22, 7.26, 8.37], [7.68, 5.95, 6.6], [8.06, 7.92, 10.24], [10.64, 4.89, 7.86], [8.87, 5.49, 9.73], [10.12, 6.78, 6.07], [7.07, 8.45, 9.07], [8.48, 10.6, 7.4], [6.23, 10.77, 5.4], [3.78, 11.64, 8.19], [5.24, 10.18, 6.54], [5.61, 12.07, 10.1], [7.96, 9.17, 7.93], [6.05, 9.52, 9.71], [7.69, 11.02, 6.06]]}}, "run_times": ["r²SCAN relaxation of the crystal's own cell in VASP (9 atoms): 445 s on 16 vCPUs (AMD EPYC).", "r²SCAN relaxation in VASP (180 atoms): 1,150 s on 32 vCPUs (AMD EPYC).", "a leg of a r²SCAN trajectory in VASP, 14 runs (180 atoms): 391 to 3,722 s each on 32 vCPUs (AMD EPYC, Intel Xeon).", "r²SCAN relaxation after a trajectory, in VASP, 2 runs (180 atoms): 1,295 to 2,247 s each on 32 vCPUs (AMD EPYC).", "single points in VASP (r²SCAN, PBEsol, RPBE), 3 runs (180 atoms): 209 to 288 s each on 32 vCPUs (AMD EPYC, Intel Xeon).", "single point in VASP (r²SCAN), 4 runs (180 atoms): 250 to 905 s each on 32 vCPUs (AMD EPYC).", "single points in VASP (r²SCAN, HSE06), 3 runs (180 atoms): 1,087 to 1,849 s each on 32 vCPUs (AMD EPYC, Intel Xeon).", "r²SCAN single point in VASP, with Bader's charges by critic2 (180 atoms): 228 s on 32 vCPUs (Intel Xeon)."]}